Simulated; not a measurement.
{"formula": "Bi2SnSe4", "space_group": "R-3m", "property": "band gap", "method": {"name": "HSE06, without phonons or spin–orbit coupling, but for the values that name the coupling", "program": "dft", "known_error": "In our tests on 56 compounds of Tl, Pb or Bi, HSE06 without spin–orbit coupling missed the measured gap by 0.5 eV on average, and was usually too wide."}, "notes": ["The change that spin–orbit coupling makes to the gap is from HSE06 made self-consistent with it.", "The gap with the coupling is the one to compare with measurement.", "In our tests on 16 gaps under 4 eV, HSE06 with the coupling was 0.2 eV narrower than measured on average, and it can be 1 eV narrower in an ionic crystal.", "Coordinates of k are in the reciprocal axes of the conventional cell.", "The remaining notes are on the crystal's structure and ground state.", "The ground state's two gaps alone don't show whether spin–orbit coupling has inverted the bands."], "caution": "Some of these results are doubtful; see the notes after them.", "values": {"band_gap_eV": 0.74, "gap_type": "direct", "valence_top_at": "zone-boundary point k = (0, 0, 1.5)", "conduction_bottom_at": "zone-boundary point k = (0, 0, 1.5)", "least_direct_gap_eV": 0.74, "band_gap_with_spin_orbit_eV": 0.19, "least_direct_gap_with_spin_orbit_eV": 0.19}, "structure": {"cell": {"a": 4.168, "c": 39.7}, "sites": [["Bi", "6c", 0, 0, 0.4265], ["Sn", "3a", 0, 0, 0], ["Se", "6c", 0, 0, 0.1318], ["Se", "6c", 0, 0, 0.2892]], "relaxed_in": "r²SCAN+rVV10", "starting_structure": "a calculated one, made by putting other elements into a structure from the Materials Project or the Crystallography Open Database and relaxing it with the learned potential PET-OMat"}, "ground_state": {"method": "r²SCAN+rVV10", "program": "dft", "energy_above_hull_meV_per_atom": 10, "band_gap_eV": 0.57, "band_gap_with_spin_orbit_eV": 0.09, "magnetic_order": "none"}, "notes_on_the_results": {"notes": ["In so narrow a gap the coupling may have inverted the bands, which this calculation doesn't check."]}, "run_times": {"this_property": ["HSE06 single point with band energies (7 atoms, 100 k-points, bands at 6 k-points): 25 s on 16 vCPUs (AMD EPYC).", "HSE06+SOC single point with band energies, 3 runs (7 atoms, 100 k-points): from 2.0 min (bands at 3 k-points) to 2.7 min (bands at 2 k-points) on 32 vCPUs (AMD EPYC), summing to 6.9 min.", "Together these used 3.8 vCPU-hours."]}}